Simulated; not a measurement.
{"formula": "C18H24CdN10O6", "space_group": "P-1", "property": "relaxed structure and formation energy", "method": {"name": "r²SCAN+rVV10", "program": "dft", "known_error": "On molecular and organic crystals with hydrogen in our tests, none with a Hubbard U, it put 14 formation energies 0.1 eV per atom below their measured enthalpies, and made volumes 5% too small, on average. Its competing phases and elements may have used one too. Put on one zero, their energies agreed within 0.13 meV per atom in nine of ten, but about one magnetic run in fifty ended in another state."}, "notes": ["The hull is built from a list of measured and predicted phases of these elements, in the same method. Most of those were relaxed by a learned potential and then loosely by DFT, which in a few left the potential's cell as it was.", "The formation energy leaves out zero-point energy, which matters with so much hydrogen.", "An organic compound can lie far above the hull and still keep, since its bonds change only over high barriers.", "The groups are judged by their atoms' distances, and leave out bonds to metals.", "A label such as C1 counts that element's sites, in the structure's order.", "The formation energy is relative to hcp Cd, graphite, O₂ molecules, N₂ molecules and H₂ molecules.", "Our list of phases has no other structure of this formula, so none was compared.", "The gap in r²SCAN+rVV10 is typically 20 to 30% too narrow, by our tests."], "values": {"formation_energy_eV_per_atom": -0.165, "energy_above_hull_meV_per_atom": 298, "cohesive_energy_eV_per_atom": 4.59, "band_gap_eV": 3.7, "gap_is_direct": false, "least_direct_gap_eV": 3.74, "density_g_per_cm3": 1.81, "volume_Å3_per_atom": 9.14, "magnetic_order": "none", "covalent_groups_of_non_metals_per_formula_unit": {"C9H12N4": 2, "NO3": 2}, "dimensions_of_bonding": 1, "is_polar": false, "nearest_neighbours_Å": {"C–H": 1.08, "O–N": 1.24, "C–N": 1.33, "Cd–N": 2.33}, "neighbours": {"Cd": "4 N (2 at 2.33 and 2 at 2.38 Å) and 2 O at 2.38 Å [CdN₄O₂ octahedron, angles 81 to 99°]", "C1": "2 H at 1.09 Å (109° apart) and 2 N at 1.45 Å (N–C–N 113°)", "C2 and C3": "2 N at 1.33 to 1.36 Å and 1 C at 1.48 Å", "C4 and C9": "3 H at 1.09 to 1.10 Å and 1 C at 1.48 Å", "C5, C6, C7 and C8": "1 H at 1.08 Å, 1 C at 1.36 Å and 1 N at 1.38 Å (C–C–N 106 to 110°)", "O1 and O3": "1 N at 1.24 to 1.25 Å", "O2": "1 N at 1.27 Å and 1 Cd at 2.38 Å (N–O–Cd 120°)", "N1 and N2": "3 C at 1.36 to 1.45 Å", "N3 and N4": "2 C at 1.33 to 1.38 Å (107° apart) and 1 Cd at 2.33 to 2.38 Å", "N5": "3 O (1 at 1.24, 1 at 1.25 and 1 at 1.27 Å)", "H1, H2, H3, H4, H5, H6, H7, H8, H9, H10, H11 and H12": "1 C at 1.08 to 1.10 Å"}, "lowest_mixture_of_other_formulas": [{"formula": "NH4CH2O2N", "space_group": "Ibam", "share_of_atoms": 0.466, "formation_energy_eV_per_atom": -0.731, "structure_is_from": "the Materials Project"}, {"formula": "C", "share_of_atoms": 0.237}, {"formula": "NH3", "space_group": "P2_13", "share_of_atoms": 0.136, "formation_energy_eV_per_atom": -0.365, "structure_is_from": "the Materials Project"}, {"formula": "C3H6N6", "space_group": "P2_1/c", "share_of_atoms": 0.127, "formation_energy_eV_per_atom": -0.23}, {"formula": "CdO", "space_group": "Fm-3m", "share_of_atoms": 0.034, "formation_energy_eV_per_atom": -1.313, "structure_is_from": "the Materials Project"}], "energy_above_that_mixture_meV_per_atom": 298}, "structure": {"cell": {"a": 7.769, "b": 9.169, "c": 9.436, "alpha": 61.1, "beta": 74.18, "gamma": 67.22}, "sites": [["Cd", "1a", 0, 0, 0], ["C", "2i", 0.0084, 0.277, 0.2991], ["C", "2i", 0.0251, 0.197, 0.5917], ["C", "2i", 0.0446, 0.5806, 0.1422], ["C", "2i", 0.199, 0.2417, 0.5639], ["C", "2i", 0.2229, 0.8268, 0.46], ["C", "2i", 0.2296, 0.8789, 0.2975], ["C", "2i", 0.2374, 0.4418, 0.835], ["C", "2i", 0.2407, 0.2718, 0.9231], ["C", "2i", 0.2467, 0.5333, 0.1554], ["O", "2i", 0.3152, 0.7995, 0.7783], ["O", "2i", 0.3312, 0.9106, 0.931], ["O", "2i", 0.4539, 0.1004, 0.2687], ["N", "2i", 0.0563, 0.5347, 0.7938], ["N", "2i", 0.0607, 0.779, 0.5293], ["N", "2i", 0.0652, 0.2588, 0.9369], ["N", "2i", 0.0748, 0.8651, 0.2662], ["N", "2i", 0.3984, 0.8693, 0.8119], ["H", "2i", 0.0428, 0.7828, 0.7499], ["H", "2i", 0.1608, 0.2319, 0.2857], ["H", "2i", 0.1749, 0.3829, 0.495], ["H", "2i", 0.2661, 0.599, 0.2178], ["H", "2i", 0.2436, 0.2028, 0.68], ["H", "2i", 0.3128, 0.1776, 0.4956], ["H", "2i", 0.3201, 0.5793, 0.0333], ["H", "2i", 0.3102, 0.3932, 0.2194], ["H", "2i", 0.3119, 0.8228, 0.5326], ["H", "2i", 0.3339, 0.9271, 0.2022], ["H", "2i", 0.3424, 0.5065, 0.7988], ["H", "2i", 0.3574, 0.1597, 0.9762]], "relaxed_in": "r²SCAN+rVV10", "before_relaxation": {"source": "a measured one from the Crystallography Open Database", "space_group": "P-1", "cell": {"a": 7.925, "b": 9.278, "c": 9.412, "alpha": 62.19, "beta": 73.72, "gamma": 69.79}, "sites": [["Cd", "1a", 0, 0, 0], ["C", "2i", 0.0099, 0.2867, 0.298], ["C", "2i", 0.0294, 0.1859, 0.5945], ["C", "2i", 0.0413, 0.5863, 0.152], ["C", "2i", 0.2036, 0.225, 0.5687], ["C", "2i", 0.2179, 0.8271, 0.4588], ["C", "2i", 0.2222, 0.8902, 0.2977], ["C", "2i", 0.2279, 0.4492, 0.8265], ["C", "2i", 0.2305, 0.285, 0.9098], ["C", "2i", 0.2341, 0.5483, 0.1659], ["O", "2i", 0.3068, 0.7992, 0.7872], ["O", "2i", 0.324, 0.9202, 0.9281], ["O", "2i", 0.4487, 0.1352, 0.2413], ["N", "2i", 0.0556, 0.5312, 0.7858], ["N", "2i", 0.0583, 0.7777, 0.5284], ["N", "2i", 0.0623, 0.2622, 0.9235], ["N", "2i", 0.0682, 0.8833, 0.2637], ["N", "2i", 0.3951, 0.8599, 0.8239], ["H", "2i", 0.0268, 0.7673, 0.7511], ["H", "2i", 0.1417, 0.2569, 0.2834], ["H", "2i", 0.1864, 0.3449, 0.521], ["H", "2i", 0.2427, 0.5611, 0.2589], ["H", "2i", 0.2468, 0.1771, 0.6709], ["H", "2i", 0.291, 0.1783, 0.4973], ["H", "2i", 0.2919, 0.6245, 0.0699], ["H", "2i", 0.2933, 0.4347, 0.1779], ["H", "2i", 0.3053, 0.8185, 0.5128], ["H", "2i", 0.3158, 0.9324, 0.2204], ["H", "2i", 0.3234, 0.4976, 0.8015], ["H", "2i", 0.3307, 0.1994, 0.9519]]}}, "measured": ["Measured at 298 K: a = 7.925 Å, b = 9.278 Å, c = 9.412 Å, α = 62.19°, β = 73.72° and γ = 69.79° (Jin et al., Acta Crystallographica C, 2007; COD 2016216). The relaxed volume is 5.1% smaller. In the measured cell, the relaxed fractional coordinates put the farthest atom 0.61 Å from its measured place."], "notes_on_the_results": {"notes": ["DFT reaches this structure both by itself and after a learned potential has taken the relaxation's first steps. No distortion of lower symmetry was looked for, except any that an order of spins or orbitals brings, so the crystal may be unstable against one.", "Its volume ends 5% smaller than in the measured structure from which it began. The calculation leaves out thermal and zero-point expansion.", "The strongest bonds, judged by their lengths, form chains, and the shortest contact between those is O–H at 2.13 Å. Between atoms other than H it is C–O at 3.03 Å.", "No moments survive from a start with parallel spins.", "The band gap is indirect, from Γ to a point near k = (−0.37, 0.18, 0.35). The least direct gap lies at Γ. Here k is in the reciprocal axes of the conventional cell."]}, "run_times": {"relaxation_and_ground_state": ["The learned potential PET-MAD, first guess at the structure, which DFT may not use (59 atoms): 23 s on 4 vCPUs (Intel Xeon).", "r²SCAN+rVV10 single point, 2 runs (59 atoms, 3×3×3 k-mesh, spin-polarised): 19 to 20 s each on 16 vCPUs (AMD EPYC).", "r²SCAN+rVV10 relaxation, 3 runs (59 atoms): from 25 s (80 k-points, 2 steps) to 48 s (3×3×3 k-mesh, 15 steps) on 16 vCPUs (AMD EPYC), summing to 1.9 min.", "r²SCAN+rVV10 single point with band energies, 2 runs (59 atoms, 3×3×3 k-mesh): 22 s (bands at 38 k-points) and 28 s (bands at 93 k-points) on 16 vCPUs (AMD EPYC).", "Together these used 56 vCPU-minutes."]}}